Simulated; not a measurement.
{"formula": "MgRh5Al6", "space_group": "Immm", "property": "orbital make-up of the electronic states", "method": {"name": "r²SCAN, with Löwdin's projections of the states", "program": "our DFT code", "known_error": "In our tests on 61 crystals, our DFT code and VASP agreed within 0.05 eV on a centre and 1 point on a share nine times in ten, but another choice of orbitals often changes a share by 10 to 60% of itself, and typically moves a centre by 0.1 eV, or by 0.3 for an early metal's d and 0.7 for a metal's p."}, "notes": ["Our DFT code projects the states on free atoms' orbitals, made orthogonal by Löwdin's method, and our own script averages over energy, so counts and shares are approximate.", "A shell's centre is the mean energy of the middle 80% of its filled states, over all its element's atoms, and its marks are the means around their 10% and 90% points. Its count includes its share of the bonds, so a formally empty shell has one too.", "Energies are from the Fermi level, and states are counted down to −12 eV, or −17 for Al 3p. A shell may have gaps between its marks, so its centre is a mean and needn't be a level. Weight in a distant band can pull a mark far out, and the centre too.", "Densities of states are of both spins, and are converged to about 5%, except beside narrow peaks and in dips. Those at the Fermi level are averaged over about 0.1 eV, so beside a steep edge they take in its tail.", "The rest of the states lies in shells that aren't named, such as most elements' outer s, or in no orbital, as between the atoms. Most metals' empty p shells aren't projected on, so their neighbours' counts and shares take in part of that weight."], "structure": {"cell": {"a": 4.266, "b": 6.011, "c": 12.852}, "sites": [["Mg", "2a", 0, 0, 0], ["Rh", "2d", 0.5, 0, 0.5], ["Rh", "4i", 0, 0, 0.3337], ["Rh", "4j", 0.5, 0, 0.1618], ["Al", "4h", 0, 0.2343, 0.5], ["Al", "8l", 0, 0.2587, 0.1732]], "relaxed_in": "r²SCAN", "starting_structure": "a calculated one from the Alexandria database"}, "values": {"filled_shells": {"Rh 4d": {"electrons_per_atom": 8.5, "centre_eV": -3.35, "lower_mark_eV": -5.6, "upper_mark_eV": -1.7}, "Al 3p": {"electrons_per_atom": 2.2, "centre_eV": -4.45, "lower_mark_eV": -7.9, "upper_mark_eV": -1.2}}, "states_at_the_fermi_level_per_eV_per_atom": 0.3, "mean_states_per_eV_per_atom_in_ranges_from_the_fermi_level": {"−1.5 to 0 eV": 0.29, "−0.3 to 0 eV": 0.31, "0 to 0.3 eV": 0.31, "0 to 1.5 eV": 0.33}, "shares_at_the_fermi_level_percent": {"Rh 4d": 56, "Al 3p": 30, "the rest": 14}, "states_at_the_fermi_level_per_eV_per_atom_of_its_element": {"Rh 4d": 0.4, "Al 3p": 0.18}}, "ground_state": {"method": "r²SCAN", "program": "our DFT code", "energy_above_hull_meV_per_atom": 62, "magnetic_order": "none"}, "notes_on_the_results": {"notes": ["Within 1.5 eV of the Fermi level the density of states, per eV and atom and averaged over about 0.1 eV, is highest (0.45) at +0.50 eV. Within 1.5 eV of the Fermi level it is lowest (0.19) at −1.30 eV."]}, "run_times": {"this_property": ["Our DFT code, r²SCAN single point with density of states (12 atoms, 9×9×9 k-mesh, 16×16×16 k-mesh for the density of states): 40 s on 16 vCPUs (AMD EPYC)."]}}